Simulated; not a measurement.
{"formula": "K6SrCl8", "space_group": "Fm-3m", "property": "band gap", "method": {"name": "HSE06, without phonons or spin–orbit coupling, but for the values that name the coupling", "program": "dft"}, "values": {"band_gap_eV": 6.69, "gap_type": "direct", "valence_top_at": "Γ", "conduction_bottom_at": "Γ", "least_direct_gap_eV": 6.69, "band_gap_with_spin_orbit_eV": 6.65}, "structure": {"cell": {"a": 12.483}, "sites": [["K", "24d", 0, 0.25, 0.25], ["Sr", "4a", 0, 0, 0], ["Cl", "8c", 0.25, 0.25, 0.25], ["Cl", "24e", 0.2302, 0, 0]], "relaxed_in": "r²SCAN+rVV10", "starting_structure": "a calculated one from the Alexandria database"}, "ground_state": {"method": "r²SCAN+rVV10", "program": "dft", "energy_above_hull_meV_per_atom": 23, "band_gap_eV": 5.93, "magnetic_order": "none"}, "notes_on_the_results": {"notes": ["The gap with spin–orbit coupling is HSE06's, less the 0.04 eV that the coupling takes from the gap in r²SCAN on this structure."], "on_the_method": {"known_error": "In our tests on 19 halides to which it gave over 6 eV, HSE06 was 2 eV narrower than the measured gap on average."}}, "run_times": {"this_property": ["HSE06 single point with band energies (15 atoms, 16 k-points, bands at 2 k-points): 22 s on 16 vCPUs (Intel Xeon).", "r²SCAN single point, 2 runs (15 atoms): 4 s (3×3×3 k-mesh) and 6 s (5×5×5 k-mesh) on 4 vCPUs (AMD EPYC).", "r²SCAN single point with band energies, 2 runs (15 atoms, 3×3×3 k-mesh): 4 s (bands at 2 k-points) and 8 s (bands at 22 k-points) on 4 vCPUs (AMD EPYC).", "r²SCAN+SOC single point with band energies (15 atoms, 3×3×3 k-mesh, with a search for the band edges over many further k-points): 17 s on 16 vCPUs (Intel Xeon).", "Together these used 12 vCPU-minutes.", "Of these, the runs added for a study of the band edges with spin–orbit coupling (methods run: r²SCAN, r²SCAN+SOC) used 6.0 vCPU-minutes.", "A calculation may also rest on runs that weren't added for it."]}}